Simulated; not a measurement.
{"formula": "Ce3CBi", "space_group": "Pm-3m", "property": "relaxed structure and formation energy", "method": {"name": "r²SCAN", "program": "our DFT code", "known_error": "On compounds other than oxides and halides in our tests, it missed measured formation enthalpies by 0.06 eV per atom and volumes by 1.6% on average. Its competing phases and elements may have used any of our builds. Put on one zero, their energies agreed within 0.13 meV per atom in nine of ten, but about one magnetic run in fifty ended in another state."}, "notes": ["A learned potential took the relaxation's first steps, and DFT finished it. No distortion of lower symmetry was looked for, except any that an order of spins or orbitals brings, so the crystal may be unstable against one.", "The values with spin–orbit coupling rest on a further run, with no atom moved and the spins started along c. All the others leave it out. In our tests on six compounds, our DFT code and VASP differed by 0.01 eV per atom on average in the coupling's effect on the formation energy.", "The hull is built from a list of measured and predicted phases of these elements, in the same method. Most of those were relaxed by a learned potential and then loosely by DFT, which in a few left the potential's cell as it was.", "Without spin–orbit coupling, which lowers free atoms of Tl, Pb, Bi and Po, the cohesive energy is too high.", "The states at the Fermi level are averaged over about 0.1 eV.", "Our list of phases has no other structure of this formula, so none was compared.", "r²SCAN leaves the 4f electron of trivalent Ce at the Fermi level, which can make an insulator a metal. A partly filled 4f shell has several states in r²SCAN, and a calculation can end in one that is up to 0.1 eV per atom above the lowest.", "r²SCAN can give a metal moments that are too large, or that the real one lacks, and can choose the wrong order.", "The moment on Ce is the spin alone, without the orbital moment, which opposes the spin and is usually larger."], "caution": "Some of these results are doubtful; see the notes after them.", "structure": {"cell": {"a": 5.067}, "sites": [["Ce", "3c", 0, 0.5, 0.5], ["C", "1b", 0.5, 0.5, 0.5], ["Bi", "1a", 0, 0, 0]], "relaxed_in": "r²SCAN", "before_relaxation": {"source": "a calculated one from the Alexandria database", "space_group": "Pm-3m", "cell": {"a": 4.989}, "sites": [["Ce", "3c", 0, 0.5, 0.5], ["C", "1b", 0.5, 0.5, 0.5], ["Bi", "1a", 0, 0, 0]]}}, "values": {"formation_energy_eV_per_atom": -0.629, "energy_above_hull_meV_per_atom": 5, "cohesive_energy_eV_per_atom": 4.99, "band_gap_eV": 0.0, "states_at_fermi_level_per_eV_per_atom": 1.44, "unenhanced_sommerfeld_coefficient_mJ_per_K2_per_mol_of_atoms": 3.4, "density_g_per_cm3": 8.19, "volume_Å3_per_atom": 26.01, "magnetic_order": "ferromagnetic", "kind_of_order_is_decided_in_this_method": false, "net_moment_μB_per_formula_unit": 3.18, "formation_energy_with_spin_orbit_eV_per_atom": -0.61, "band_gap_with_spin_orbit_eV": 0.0, "states_at_fermi_level_with_spin_orbit_per_eV_per_atom": 1.43, "dimensions_of_bonding": 3, "is_polar": false, "nearest_neighbours_Å": {"Ce–C": 2.53, "Ce–Bi": 3.58}, "neighbours": {"Ce": "2 C at 2.53 Å (180° apart), 8 Ce at 3.58 Å and 4 Bi at 3.58 Å", "C": "6 Ce at 2.53 Å [CCe₆ octahedron]", "Bi": "12 Ce at 3.58 Å [cuboctahedron]"}, "lowest_mixture_of_other_formulas": [{"formula": "Ce5CBi3", "space_group": "P6_3/mcm", "share_of_atoms": 0.6, "formation_energy_eV_per_atom": -0.9, "structure_is_from": "OQMD"}, {"formula": "Ce2C", "space_group": "R-3m", "share_of_atoms": 0.4, "formation_energy_eV_per_atom": -0.234, "structure_is_by_analogy": true}], "energy_above_that_mixture_meV_per_atom": 5}, "notes_on_the_results": {"notes": ["The formation energy is relative to fcc Ce, graphite and rhombohedral Bi.", "The relaxed crystal is itself among the listed phases, one from Alexandria.", "The magnetic order is undecided, since the lowest states are too close to rank with confidence."]}, "run_times": {"relaxation_and_ground_state": ["The learned potential PET-MAD, first guess at the structure, which DFT may not use (5 atoms): 12 s on 4 vCPUs (Intel Xeon).", "Our DFT code, r²SCAN single point, 8 runs: from 5 s (5 atoms, 256 k-points, light settings) to 40 s (10 atoms, 128 k-points, spin-polarised, light settings) on 4 vCPUs (Intel Xeon), summing to 2.4 min.", "Our DFT code, r²SCAN single point (10 atoms, 7×7×7 k-mesh, spin-polarised): 14 s on 16 vCPUs (Intel Xeon).", "Our DFT code, r²SCAN relaxation (5 atoms, 500 k-points, spin-polarised, 6 steps): 26 s on 4 vCPUs (Intel Xeon).", "Our DFT code, r²SCAN relaxation (10 atoms, 7×7×7 k-mesh, spin-polarised, 4 steps): 20 s on 16 vCPUs (Intel Xeon).", "Our DFT code, r²SCAN single point with band energies (5 atoms, 686 k-points, bands at 78 k-points, spin-polarised): 23 s on 4 vCPUs (Intel Xeon).", "Our DFT code, r²SCAN single point with density of states (5 atoms, 128 k-points, 1,024-point k-mesh for the density of states, spin-polarised): 15 s on 4 vCPUs (Intel Xeon).", "Our DFT code, r²SCAN+SOC single point with density of states (5 atoms, 128 k-points, 1,024-point k-mesh for the density of states): 26 s on 16 vCPUs (Intel Xeon).", "Together these used 30 vCPU-minutes."]}}